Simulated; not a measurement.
{"layers_of": "Cp", "formula": "C5H5", "series": "Only the coverage changes.", "abbreviations": {"Cp": "cyclopentadienyl, C5H5"}, "face": "Ru(10-11)", "about": "Part of a network of reactions for the thermal atomic layer deposition of Ru on itself. The slab was cut from the crystal at rev-vdW-DF2's lattice (a = 2.711, c = 4.276 Å), and is 6.5 Å thick, with its lowest 50% of atoms held. In rev-vdW-DF2 its surface energy is 10% above that of the lowest face that was tried, (0001). In rev-vdW-DF2's tests of this slab with Cl, CO and an adatom, a finer k-mesh than the energies' moved an energy of adsorption by up to 0.02 eV (1.0%), a wider cell (where the site was the same) by 0.008 eV (0.4%), and more held layers by 0.09 eV (4.8%), where the percentages are of those energies' mean size.", "method": "Plane-wave PAW DFT in our DFT code. rev-vdW-DF2 made the structures and vibrations, from starts that learned potentials proposed, and r²SCAN+rVV10, optB88-vdW and RPBE are single points on those structures. optB88-vdW is close kin to rev-vdW-DF2, so their agreement shows little. RPBE has no dispersion, so it binds large fragments too weakly, to the slab and to each other. A star marks what is adsorbed. Energies are electronic, with no zero-point energy unless they say so. PET-MAD ran with D3 dispersion. The slab is Ru96, with its lowest 48 atoms held, in a cell of 1.59 nm² by 25 Å, with a dipole correction. Its k-mesh is 2×2 shifted for structures and 2×2 shifted for energies, which are extrapolated from a Gaussian smearing of 0.2 eV. Each energy had a search for lower electronic states. rev-vdW-DF2's also tested for a magnet, and the other methods have spin only where it found one. Each layer is the lowest that was found with every copy whole and touching the slab, and with no atom of the slab over about 1.8 Å from its site. It has to repeat with the cell, so an order that doesn't fit is missed. Copies may not come within bonding distance, of about 1.25 single bonds, except by metal, Si or B atoms, or as bare P. Nothing here tests a layer against breaking up, or against a compound of the film. The cell holds only a few copies, and some counts can't pack evenly in it. So where the binding jumps, and by how much, depends on the cell as well as on the ligand. ", "known_errors": ["Against 9 binding energies of H, O and small molecules on Ru, Rh and Ir, derived from measurements, the mean absolute error was 0.33 eV (29% of the mean size) in rev-vdW-DF2, 0.49 (43%) in r²SCAN+rVV10, 0.33 (29%) in optB88-vdW and 0.29 (25%) in RPBE. In rev-vdW-DF2, all of them were too strong. RPBE's error is mostly that of NH₃ and two alkanes, which it binds too weakly or not at all. In rev-vdW-DF2, 7 differences between them of over 0.2 eV (0.61 on average) were 25% off, and 100% had the right sign. So rev-vdW-DF2 missed our pass mark (0.2 eV and 25%, with differences under 50% off and 85% right in sign). Trends between faces are barely tested. No measured case had a halogen, a precursor or a large ligand, or was on Mo or a compound.", "Against the 7 densest layers seen in vacuum on Ru and Rh, the mean absolute error was 0.10 of a layer (17% of the mean size) in rev-vdW-DF2, 0.14 (23%) in r²SCAN+rVV10, 0.10 (17%) in optB88-vdW and 0.08 (14%) in RPBE. Ours end where one more molecule binds by under 30 kT, partly at assumed temperatures, and Cl's and Br's were 56% and 31% too dense in rev-vdW-DF2, though slow sticking may limit the measured ones. Against 2 measured falls of binding with coverage on Ru, the mean absolute error was 0.18 eV (41% of the mean size) in rev-vdW-DF2, 0.15 (34%) in r²SCAN+rVV10, 0.18 (40%) in optB88-vdW and 0.07 (16%) in RPBE. So rev-vdW-DF2 met our pass mark (20% in the layers, and 0.2 eV and 50% in the falls). No measured case was of a large ligand, or on Mo or a compound.", "For 42 random fragments and faces, a search twice as long from another seed differed by 0.010 eV a copy on average over 216 counts (4% of their mean change with coverage), and 0.24 at worst, where no atom of the slab had moved by over 0.8 Å. Where one had, it was 0.037 eV a copy on average over 69 counts (11% of their mean change with coverage), and 0.23 at worst.", "In 54 random cases with no spin in the narrower cells, VASP's r²SCAN+rVV10 gave the changes in a copy's mean energy with coverage within 0.011 eV of this program's on average (2.4% of their mean size), and 0.05 eV at worst."], "search": "At each count the learned potential PET-MAD began 48 to 112 relaxations, of ordered and random arrangements and of changes to the lowest. Another learned potential also ranked the lowest, with short anneals. DFT relaxed up to 5 of each count, and a lower one may exist.", "reaction": "5 CH4(g) → (Cp)* + 7.5 H2(g)", "how_to_read": "A further copy's energy is the mean for those added since the row before. Structures have z from the clean slab's highest atom, and leave out H. Distances between copies leave out H.", "clean_face_in_rev-vdW-DF2": {"sides_Å": [[12.7, 0.0], [-2.29, 12.49]], "repeats_of_its_smallest_cell": 12, "work_function_eV": 5.2, "highest_atoms_Å": "Ru 9.62 9.63 -2.27; Ru 3.27 9.63 -2.27; Ru 7.88 7.54 -2.27; Ru 1.53 7.54 -2.27; Ru 6.15 5.46 -2.27; Ru 10.76 3.38 -2.27; Ru -0.20 5.46 -2.27; Ru 4.41 3.38 -2.27; Ru 9.03 1.30 -2.27; Ru 2.68 1.30 -2.27; Ru 5.00 11.71 -2.27; Ru -1.34 11.71 -2.27; Ru 10.48 7.14 -1.95; Ru 4.13 7.14 -1.95; Ru 8.74 5.06 -1.95; Ru 2.39 5.06 -1.95; Ru 7.01 2.98 -1.95; Ru 11.62 0.90 -1.95; Ru 0.66 2.98 -1.95; Ru 5.27 0.90 -1.95; Ru 7.60 11.31 -1.95; Ru 1.25 11.31 -1.95; Ru 5.87 9.23 -1.95; Ru -0.48 9.23 -1.95; Ru 7.91 9.29 -0.28; Ru 1.56 9.29 -0.28; Ru 6.17 7.21 -0.28; Ru -0.18 7.21 -0.28; Ru 4.44 5.12 -0.28; Ru 9.05 3.04 -0.28; Ru 10.79 5.12 -0.28; Ru 2.70 3.04 -0.28; Ru 7.32 0.96 -0.28; Ru 0.97 0.96 -0.28; Ru 3.29 11.37 -0.28; Ru 9.64 11.37 -0.28; Ru 10.48 8.91 0.00; Ru 4.13 8.91 0.00; Ru 8.74 6.83 0.00; Ru 2.39 6.83 0.00; Ru 7.01 4.74 0.00; Ru 11.62 2.66 0.00; Ru 0.66 4.74 0.00; Ru 5.27 2.66 0.00; Ru 9.89 0.58 0.00; Ru 3.54 0.58 0.00; Ru 5.86 10.99 0.00; Ru -0.49 10.99 0.00"}, "layers": [{"copies": 1, "per_nm²": 0.6, "each_further_copy_eV": {"rev-vdW-DF2": 3.24, "r²SCAN+rVV10": 3.66, "optB88-vdW": 3.43, "RPBE": 5.3, "range": "2.06 eV, 53% of their mean size (0.42 eV without RPBE)", "signs": "agree"}, "in_rev-vdW-DF2": {"copies_by_their_bonds": {"C to 1 Ru (×3); C to 2 Ru (×2)": 1}, "bonds_to_the_slab_Å": {"C–Ru": "2.16 to 2.39"}, "mean_bader_charge_e": -0.51, "work_function_eV": 4.69, "largest_move_of_a_slab_atom_Å": 0.11, "structure_Å": "C 11.52 13.11 1.88; C 10.18 13.66 1.65; C 9.23 12.51 1.65; C 10.00 11.29 1.88; C 11.44 11.64 1.99"}}, {"copies": 2, "per_nm²": 1.3, "each_further_copy_eV": {"rev-vdW-DF2": 3.43, "r²SCAN+rVV10": 3.84, "optB88-vdW": 3.62, "RPBE": 5.54, "range": "2.11 eV, 51% of their mean size (0.41 eV without RPBE)", "signs": "agree"}, "mean_of_all_copies_eV": {"rev-vdW-DF2": 3.33, "r²SCAN+rVV10": 3.75, "optB88-vdW": 3.52, "RPBE": 5.42}, "in_rev-vdW-DF2": {"copies_by_their_bonds": {"C to 1 Ru (×3); C to 2 Ru (×2)": 1, "C to 1 Ru (×2); C to 2 Ru (×3)": 1}, "bonds_to_the_slab_Å": {"C–Ru": "2.16 to 2.41"}, "to_the_nearest_other_copy_Å": "3.52", "mean_bader_charge_e": -0.57, "work_function_eV": 4.26, "largest_move_of_a_slab_atom_Å": 0.12, "structure_Å": "C 8.02 8.90 1.88; C 6.69 9.45 1.66; C 5.73 8.32 1.65; C 6.49 7.09 1.88; C 7.93 7.42 1.99; C 11.23 1.31 1.86; C 11.15 -0.18 1.80; C 12.53 -0.71 1.83; C 13.46 0.43 1.84; C 12.66 1.66 1.82"}}, {"copies": 3, "per_nm²": 1.9, "each_further_copy_eV": {"rev-vdW-DF2": 3.64, "r²SCAN+rVV10": 4.13, "optB88-vdW": 3.81, "RPBE": 5.79, "range": "2.15 eV, 50% of their mean size (0.49 eV without RPBE)", "signs": "agree"}, "mean_of_all_copies_eV": {"rev-vdW-DF2": 3.44, "r²SCAN+rVV10": 3.88, "optB88-vdW": 3.62, "RPBE": 5.54}, "in_rev-vdW-DF2": {"copies_by_their_bonds": {"C to 1 Ru (×3); C to 2 Ru (×2)": 2, "C to 1 Ru (×2); C to 2 Ru (×3)": 1}, "bonds_to_the_slab_Å": {"C–Ru": "2.15 to 2.48"}, "to_the_nearest_other_copy_Å": "3.56 to 3.82", "mean_bader_charge_e": -0.59, "work_function_eV": 3.95, "largest_move_of_a_slab_atom_Å": 0.11, "structure_Å": "C 8.04 8.92 1.89; C 6.70 9.46 1.67; C 5.75 8.31 1.66; C 6.53 7.09 1.88; C 7.97 7.44 1.99; C 0.22 7.09 1.89; C -0.55 8.31 1.68; C 0.40 9.45 1.68; C 1.74 8.90 1.90; C 1.65 7.43 2.00; C 11.14 1.38 1.90; C 11.05 -0.09 1.85; C 12.42 -0.65 1.85; C 13.37 0.49 1.85; C 12.58 1.73 1.86"}}, {"copies": 4, "per_nm²": 2.5, "each_further_copy_eV": {"rev-vdW-DF2": 3.73, "r²SCAN+rVV10": 4.21, "optB88-vdW": 3.86, "RPBE": 5.89, "range": "2.16 eV, 49% of their mean size (0.48 eV without RPBE)", "signs": "agree"}, "mean_of_all_copies_eV": {"rev-vdW-DF2": 3.51, "r²SCAN+rVV10": 3.96, "optB88-vdW": 3.68, "RPBE": 5.63}, "in_rev-vdW-DF2": {"copies_by_their_bonds": {"C to 1 Ru (×3); C to 2 Ru (×2)": 4}, "bonds_to_the_slab_Å": {"C–Ru": "2.16 to 2.51"}, "to_the_nearest_other_copy_Å": "3.60", "mean_bader_charge_e": -0.62, "work_function_eV": 3.69, "largest_move_of_a_slab_atom_Å": 0.12, "structure_Å": "C 8.08 8.86 1.90; C 6.74 9.41 1.68; C 5.78 8.27 1.67; C 6.55 7.05 1.89; C 7.99 7.38 2.00; C 0.20 7.05 1.89; C -0.57 8.27 1.67; C 0.39 9.41 1.68; C 1.73 8.86 1.90; C 1.64 7.38 2.00; C 6.23 1.73 1.87; C 7.00 0.48 1.84; C 6.03 -0.65 1.84; C 4.68 -0.07 1.88; C 4.79 1.40 1.93; C 11.14 1.40 1.93; C 11.03 -0.07 1.88; C 12.38 -0.65 1.84; C 13.35 0.48 1.84; C 12.58 1.73 1.87"}}, {"copies": 5, "per_nm²": 3.2, "each_further_copy_eV": {"rev-vdW-DF2": 4.6, "r²SCAN+rVV10": 5.16, "optB88-vdW": 4.65, "RPBE": 7.01, "range": "2.41 eV, 45% of their mean size (0.56 eV without RPBE)", "signs": "agree"}, "mean_of_all_copies_eV": {"rev-vdW-DF2": 3.73, "r²SCAN+rVV10": 4.2, "optB88-vdW": 3.87, "RPBE": 5.91}, "in_rev-vdW-DF2": {"copies_by_their_bonds": {"C to 1 Ru (×4); C to 2 Ru": 2, "C to 1 Ru (×3); C to 2 Ru (×2)": 2, "C to 1 Ru (×5)": 1}, "bonds_to_the_slab_Å": {"C–Ru": "2.14 to 2.51"}, "to_the_nearest_other_copy_Å": "3.02 to 3.22", "mean_bader_charge_e": -0.58, "work_function_eV": 3.67, "largest_move_of_a_slab_atom_Å": 0.16, "structure_Å": "C 7.84 9.56 1.84; C 9.12 10.26 1.76; C 8.87 11.71 1.84; C 7.43 11.89 1.98; C 6.78 10.58 1.98; C 6.26 2.24 1.94; C 7.44 1.37 1.82; C 8.64 2.25 1.80; C 8.17 3.64 1.84; C 6.72 3.63 1.96; C 0.00 6.82 1.87; C -1.35 7.35 1.69; C -2.29 6.20 1.66; C -1.49 4.98 1.86; C -0.06 5.34 1.97; C 3.19 6.38 2.00; C 3.54 7.79 2.00; C 5.01 7.89 1.88; C 5.55 6.53 1.82; C 4.41 5.59 1.84; C -0.76 13.11 1.93; C -0.74 11.64 2.12; C 0.62 11.19 2.15; C 1.49 12.37 2.13; C 0.65 13.54 2.06"}}, {"copies": 6, "per_nm²": 3.8, "each_further_copy_eV": {"rev-vdW-DF2": 5.1, "r²SCAN+rVV10": 5.57, "optB88-vdW": 5.37, "RPBE": 8.07, "range": "2.97 eV, 49% of their mean size (0.47 eV without RPBE)", "signs": "agree"}, "mean_of_all_copies_eV": {"rev-vdW-DF2": 3.96, "r²SCAN+rVV10": 4.43, "optB88-vdW": 4.12, "RPBE": 6.27}, "in_rev-vdW-DF2": {"copies_by_their_bonds": {"C to 1 Ru (×4); C to 2 Ru": 6}, "bonds_to_the_slab_Å": {"C–Ru": "2.14 to 2.38"}, "to_the_nearest_other_copy_Å": "2.92", "mean_bader_charge_e": -0.62, "work_function_eV": 3.57, "largest_move_of_a_slab_atom_Å": 0.12, "structure_Å": "C 8.10 5.15 1.99; C 8.40 3.74 1.83; C 9.85 3.59 1.77; C 10.45 4.95 1.79; C 9.35 5.92 1.95; C 4.63 0.99 1.99; C 4.93 -0.43 1.83; C 6.38 -0.58 1.77; C 6.98 0.78 1.79; C 5.87 1.75 1.95; C 8.20 12.16 1.95; C 6.96 11.40 1.99; C 7.25 9.98 1.83; C 8.71 9.83 1.77; C 9.30 11.19 1.79; C 4.73 8.00 1.95; C 3.49 7.23 1.99; C 3.78 5.82 1.83; C 5.24 5.67 1.77; C 5.83 7.03 1.79; C 0.12 10.08 1.95; C -1.13 9.32 1.99; C -0.83 7.90 1.83; C 0.62 7.75 1.77; C 1.22 9.11 1.79; C 0.31 1.66 1.83; C 1.76 1.50 1.77; C 2.36 2.87 1.79; C 1.26 3.83 1.95; C 0.01 3.07 1.99"}}, {"copies": 7, "per_nm²": 4.4, "each_further_copy_eV": {"rev-vdW-DF2": 8.14, "r²SCAN+rVV10": 8.95, "optB88-vdW": 7.7, "RPBE": 8.9, "range": "1.25 eV, 15% of their mean size (1.25 eV without RPBE)", "signs": "agree"}, "mean_of_all_copies_eV": {"rev-vdW-DF2": 4.55, "r²SCAN+rVV10": 5.07, "optB88-vdW": 4.63, "RPBE": 6.64}, "in_rev-vdW-DF2": {"copies_by_their_bonds": {"C to 1 Ru (×2); C to 2 Ru (×3)": 3, "C to 1 Ru": 2, "C to 1 Ru; C to 2 Ru (×2); H to 1 Ru": 1, "C to 1 Ru (×4); C to 2 Ru": 1}, "bonds_to_the_slab_Å": {"C–Ru": "2.13 to 2.50", "H–Ru": "1.99"}, "to_the_nearest_other_copy_Å": "2.94 to 3.23", "mean_bader_charge_e": -0.48, "work_function_eV": 4.26, "largest_move_of_a_slab_atom_Å": 0.16, "structure_Å": "C 1.78 3.67 1.76; C 0.46 4.21 2.07; C -0.49 3.09 2.07; C 0.25 1.87 1.77; C 1.68 2.21 1.65; C 9.57 7.86 3.11; C 9.39 6.55 2.66; C 10.39 6.27 1.65; C 11.27 7.47 1.58; C 10.64 8.48 2.42; C 9.30 11.58 2.52; C 9.96 11.86 3.71; C 9.26 12.92 4.37; C 8.20 13.31 3.56; C 8.19 12.51 2.37; C 5.48 7.92 1.78; C 6.90 8.21 1.61; C 7.07 9.67 1.76; C 5.77 10.25 2.10; C 4.81 9.15 2.13; C 7.94 2.13 1.69; C 8.07 3.60 1.80; C 6.75 4.16 2.10; C 5.78 3.05 2.11; C 6.51 1.82 1.83; C 0.36 11.68 1.99; C 0.58 10.24 1.85; C 2.01 10.00 1.80; C 2.71 11.30 1.85; C 1.68 12.33 2.02; C 2.95 5.54 4.36; C 3.47 5.80 3.11; C 2.61 6.74 2.42; C 1.58 7.09 3.38; C 1.77 6.35 4.53"}}, {"copies": 8, "per_nm²": 5.0, "each_further_copy_eV": {"rev-vdW-DF2": 10.52, "r²SCAN+rVV10": 11.36, "optB88-vdW": 10.19, "RPBE": 12.64, "range": "2.45 eV, 22% of their mean size (1.17 eV without RPBE)", "signs": "agree"}, "mean_of_all_copies_eV": {"rev-vdW-DF2": 5.3, "r²SCAN+rVV10": 5.86, "optB88-vdW": 5.33, "RPBE": 7.39}, "in_rev-vdW-DF2": {"copies_by_their_bonds": {"C to 1 Ru (×2)": 3, "C to 1 Ru (×2); C to 2 Ru (×2)": 2, "C to 1 Ru (×3); H to 1 Ru": 1, "C to 1 Ru (×4); C to 2 Ru": 1, "C to 1 Ru": 1}, "bonds_to_the_slab_Å": {"C–Ru": "2.09 to 2.46", "H–Ru": "1.96"}, "to_the_nearest_other_copy_Å": "2.81 to 3.12", "mean_bader_charge_e": -0.39, "work_function_eV": 4.21, "largest_move_of_a_slab_atom_Å": 0.21, "structure_Å": "C 8.88 4.41 3.72; C 10.08 4.19 3.01; C 10.19 5.19 2.00; C 9.02 6.04 2.11; C 8.23 5.52 3.18; C 1.22 10.86 3.91; C 2.33 10.34 3.22; C 2.64 11.22 2.14; C 1.66 12.28 2.18; C 0.81 12.05 3.30; C -1.33 7.69 2.82; C -0.10 7.40 2.18; C 0.34 8.61 1.50; C -0.77 9.59 1.63; C -1.80 8.95 2.45; C 6.20 1.35 2.79; C 7.45 1.12 2.17; C 7.85 2.36 1.50; C 6.69 3.28 1.60; C 5.65 2.57 2.35; C 5.92 8.15 3.13; C 7.27 8.43 3.04; C 7.50 9.48 2.10; C 6.17 9.96 1.72; C 5.20 9.04 2.25; C 1.82 3.79 1.87; C 0.38 3.78 1.99; C -0.06 2.38 1.92; C 1.13 1.54 1.77; C 2.30 2.43 1.81; C 3.49 5.64 4.25; C 4.51 5.20 3.41; C 4.37 5.84 2.14; C 3.21 6.70 2.24; C 2.68 6.56 3.55; C 11.70 -0.54 2.71; C 12.13 -0.20 3.98; C 11.17 0.71 4.54; C 10.17 0.93 3.61; C 10.47 0.16 2.41"}}], "denser_layers": "The search stopped once further copies bound over 3.5 eV more weakly than a lone one on PET-MAD. Beyond 6 in the cell further copies bind over 3.5 eV more weakly than a lone one in rev-vdW-DF2, so those rows are forced packings. A real layer may saturate well before that.", "lower_structures": ["In rev-vdW-DF2, with 8 in the cell, a start in which a copy rose out of contact with the slab ended 2.89 eV a cell lower, so that layer is at best metastable."], "whether_the_methods_agree_on_further_copies": {"margin_eV": 0.05, "on_each_member's_sign": {"agree": 8, "disagree": 0}, "on_each_pair's_order": {"agree": 28, "disagree": 0}}, "run_times": ["a search for a fragment's layers with the learned potential PET-MAD (176 atoms): 3,338 s on 16 vCPUs (Intel Xeon).", "anneals by molecular dynamics, and relaxations with a learned potential, and not DFT, 8 runs (106 to 176 atoms): 117 to 196 s each on one shared H100.", "relaxations with a learned potential, and not DFT, 8 runs (106 to 176 atoms): 1 to 4 s each on one shared H100.", "rev-vdW-DF2 relaxation of a slab in our DFT code, 34 runs (96 to 176 atoms): 107 to 2,751 s each on 16 vCPUs (AMD EPYC, Intel Xeon).", "rev-vdW-DF2 single point on a slab in our DFT code, with a search for lower electronic states, 10 runs (96 to 176 atoms): 45 to 740 s each on 16 vCPUs (AMD EPYC, Intel Xeon).", "r²SCAN+rVV10 single point on a slab in our DFT code, with a search for lower electronic states, 9 runs (96 to 176 atoms): 263 to 1,064 s each on 16 vCPUs (AMD EPYC, Intel Xeon).", "optB88-vdW single point on a slab in our DFT code, with a search for lower electronic states, 9 runs (96 to 176 atoms): 54 to 137 s each on 16 vCPUs (AMD EPYC, Intel Xeon).", "RPBE single point on a slab in our DFT code, with a search for lower electronic states, 9 runs (96 to 176 atoms): 39 to 170 s each on 16 vCPUs (AMD EPYC, Intel Xeon)."]}